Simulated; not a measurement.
{"formula": "Rb3Na2NpO6", "space_group": "C2/m", "property": "electric field gradients and quadrupole couplings", "method": {"name": "r²SCAN", "program": "dft", "known_error": "In our tests on 74 crystals, 83 quadrupole couplings of various elements lay typically 10% from the measured ones, and within 25% four times in five, though small ones can be far off."}, "notes": ["The gradients are for atoms at rest. Vzz is the tensor's principal value of largest size. A coupling is the size of eQVzz/h, for the isotope's tabulated quadrupole moment Q (Stone, IAEA, INDC(NDS)-0833, 2021). A site's number counts its element's sites in the structure's order. The gradients are calculated with harder PAW data than usual, which can change the gradients at elements other than Np by about a tenth.", "Spin–orbit coupling is left out, which can move the gradients at and beside Np. In our tests it moved some heavy elements' by next to nothing, and Bi's in Bi₂Se₃ by over half.", "The remaining notes are on the crystal's structure and ground state.", "Where empty 5f levels set the gap, that in r²SCAN can be far narrower than a hybrid functional's, and we haven't tested it against measurement.", "With spin–orbit coupling a gap in r²SCAN is usually too narrow, so it needn't be nearer the real one than the gap without."], "structure": {"cell": {"a": 6.069, "b": 10.518, "c": 6.609, "beta": 106.95}, "sites": [["Rb", "2a", 0, 0, 0], ["Rb", "4g", 0, 0.3205, 0], ["Na", "4h", 0, 0.1665, 0.5], ["Np", "2d", 0, 0.5, 0.5], ["O", "4i", 0.2909, 0, 0.6916], ["O", "8j", 0.1995, 0.3625, 0.68]], "relaxed_in": "r²SCAN", "starting_structure": "a calculated one from the Alexandria database"}, "values": {"sites": {"Rb1": {"Vzz_1e21_V_per_m2": -15.0, "asymmetry": 0.02, "isotope": "87Rb", "quadrupole_coupling_size_MHz": 48.4, "highest_NQR_line_MHz": 24.2}, "Rb2": {"Vzz_1e21_V_per_m2": -11.8, "asymmetry": 0.2, "isotope": "87Rb", "quadrupole_coupling_size_MHz": 38.2, "highest_NQR_line_MHz": 19.2}, "Na": {"Vzz_1e21_V_per_m2": 1.05, "asymmetry": 0.36, "isotope": "23Na", "quadrupole_coupling_size_MHz": 2.64, "highest_NQR_line_MHz": 1.35}, "Np": {"Vzz_1e21_V_per_m2": 2.92, "asymmetry": 0.35, "Vzz_axis": "at 52° to its shortest bond (to O)"}, "O1": {"Vzz_1e21_V_per_m2": 3.19, "asymmetry": 0.06, "isotope": "17O", "quadrupole_coupling_size_MHz": 1.97, "highest_NQR_line_MHz": 0.592}, "O2": {"Vzz_1e21_V_per_m2": 3.31, "asymmetry": 0.01, "isotope": "17O", "quadrupole_coupling_size_MHz": 2.05, "highest_NQR_line_MHz": 0.615}}}, "ground_state": {"method": "r²SCAN", "program": "dft", "energy_above_hull_meV_per_atom": 30, "magnetic_order": "none"}, "run_times": {"this_property": ["r²SCAN single point with electric field gradients (12 atoms, 192 k-points, 800 eV cutoff): 38 s on 4 vCPUs (Intel Xeon)."]}}